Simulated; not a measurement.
{"formula": "Ti3Pd4", "space_group": "R-3", "property": "Bader charges", "method": {"name": "r²SCAN, with Bader's analysis of the density", "program": "our DFT code", "known_error": "In our tests on over 100 crystals, our DFT code's and VASP's mean charges of an element differed by 0.01 e in the median, and by about 0.3 e at most, in perchlorates, where our DFT code's match a calculation with all the electrons."}, "notes": ["Sites are numbered by element in the order of the structure's list, and are given only where an element's atoms differ by 0.05 e or more.", "A Bader charge is not an oxidation state: in a salt it's usually smaller, and in an alloy it also counts how the atoms share the space.", "Our own script averages the atoms' charges, and gives any maximum of the density on a bond between two like atoms of a non-metal or metalloid to those atoms.", "Electrons between the atoms, as in an electride, count as an atom's unless the density has a maximum there."], "structure": {"cell": {"a": 11.82, "c": 5.393}, "sites": [["Ti", "18f", 0.0451, 0.2217, 0.2124], ["Pd", "3a", 0, 0, 0], ["Pd", "3b", 0, 0, 0.5], ["Pd", "18f", 0.0524, 0.2628, 0.6991]], "relaxed_in": "r²SCAN", "starting_structure": "a calculated one from the Alexandria database"}, "values": {"mean_charges_e": {"Ti": 1.51, "Pd": -1.13}, "charges_of_unlike_sites_e": {"Pd1": -1.09, "Pd2": -0.74, "Pd3": -1.21}, "mean_basin_volumes_Å3": {"Ti": 10.0, "Pd": 19.7}}, "ground_state": {"method": "r²SCAN", "program": "our DFT code", "energy_above_hull_meV_per_atom": 42, "magnetic_order": "none"}, "run_times": {"this_property": ["Our DFT code, r²SCAN single point with Bader charges (14 atoms, 490 k-points): 12 s on 16 vCPUs (Intel Xeon)."]}}